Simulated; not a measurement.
{"formula": "Co2ZnGa", "space_group": "P4/mmm", "property": "plasma frequency and Fermi velocity", "method": {"name": "r²SCAN", "program": "The DFT code and BoltzTraP2 26.3.1", "known_error": "In our tests on 28 metals, its plasma frequencies missed the measured ones by 13% in the median and were mostly too high, most of all in the magnets Fe and FeSn, at 1.7 and 2.6 times the measured."}, "notes": ["BoltzTraP2 interpolated the bands from 678 irreducible k-points. The sums over the Fermi surface are at 300 K, without spin–orbit coupling. The plasma frequency is Drude's, unscreened. All electrons are taken to have one mean free path λ, which isn't calculated. Correlations that make electrons heavier are left out.", "These are the figures of the magnetic order that is given, and can change much with that order.", "The remaining notes are on the crystal's structure and ground state.", "r²SCAN puts the magnetic metals Cr, Fe and Co too low in energy beside many of their compounds, so one that has been made can seem unstable, most of all where that element is among its competing phases.", "r²SCAN can give a metal moments that are too large, or that the real one lacks, and can choose the wrong order."], "structure": {"cell": {"a": 3.966, "c": 2.992}, "sites": [["Co", "2e", 0, 0.5, 0.5], ["Zn", "1a", 0, 0, 0], ["Ga", "1c", 0.5, 0.5, 0]], "relaxed_in": "r²SCAN", "starting_structure": "a calculated one from the Open Quantum Materials Database"}, "values": {"plasma_frequency_eV": 3.94, "rms_fermi_velocity_1e5_m_per_s": 3.65, "resistivity_times_mean_free_path_1e-16_ohm_m2": 12.4, "lowest_plasma_frequency_eV": 3.85, "highest_plasma_frequency_eV": 3.99, "resistivity_times_mean_free_path_along_best_axis_1e-16_ohm_m2": 12.2, "resistivity_times_mean_free_path_along_worst_axis_1e-16_ohm_m2": 13.0}, "ground_state": {"method": "r²SCAN", "program": "dft", "energy_above_hull_meV_per_atom": 57, "magnetic_order": "antiferromagnetic"}, "notes_on_the_results": {"notes": ["The plasma frequency is 3.99 eV in the ab plane and 3.85 along c, with a root mean square of 3.94. On their own k-mesh, these sums have 0.52 states per eV and atom at the Fermi level.", "The resistivity times λ is 12.2 × 10⁻¹⁶ Ω m² in the ab plane and 13.0 along c, with a harmonic mean of 12.4.", "The remaining notes are on the crystal's structure and ground state.", "Another structure of this formula, one from the Materials Project in space group I4/mmm, lies 8 meV per atom below the crystal."]}, "run_times": {"this_property": ["r²SCAN single point with band energies, 3 runs (4 atoms, 4,608 k-points, spin-polarised): from 17 s (bands at 678 k-points) to 21 s (bands at 270 k-points) on 16 vCPUs (Intel Xeon), summing to 57 s.", "BoltzTraP2, band interpolation and Boltzmann transport, 2 runs (4 atoms): 9 s (10 bands, 270 irreducible k-points) and 9 s (8 bands, 678 irreducible k-points) on 4 vCPUs (AMD EPYC).", "Together these used 16 vCPU-minutes."]}}